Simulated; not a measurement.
{"formula": "BaCu(SeO4)2", "space_group": "P-1", "property": "relaxed structure and formation energy", "method": {"name": "r²SCAN", "program": "dft", "known_error": "On oxides and halides in our tests, it missed measured formation enthalpies by 0.07 eV per atom and volumes by 1% on average. Its competing phases and elements may have used any of our builds. Put on one zero, their energies agreed within 0.13 meV per atom in nine of ten, but about one magnetic run in fifty ended in another state."}, "notes": ["A learned potential took the relaxation's first steps, and DFT finished it. No distortion of lower symmetry was looked for, except any that an order of spins or orbitals brings, so the crystal may be unstable against one.", "The hull is built from a list of measured and predicted phases of these elements, in the same method. Most of those were relaxed by a learned potential and then loosely by DFT, which in a few left the potential's cell as it was.", "In our tests the cohesive energies of 22 transition metals missed by 0.4 eV per atom on average, and a compound carries its elements' errors in proportion.", "A label such as O1 counts that element's sites, in the structure's order.", "The formation energy is relative to bcc Ba, fcc Cu, trigonal Se and O₂ molecules.", "Our list of phases has no other structure of this formula, so none was compared.", "Its gap is called direct or indirect in the zone of the magnetic cell, which is twice as large as the crystal's primitive cell and folds its bands.", "r²SCAN can choose the wrong magnetic order, or give one to a crystal that really has none."], "caution": "Some of these results are doubtful; see the notes after them.", "values": {"formation_energy_eV_per_atom": -1.245, "energy_above_hull_meV_per_atom": 39, "cohesive_energy_eV_per_atom": 4.05, "band_gap_eV": 1.31, "gap_is_direct": false, "least_direct_gap_eV": 1.32, "density_g_per_cm3": 4.88, "volume_Å3_per_atom": 13.82, "magnetic_order": "antiferromagnetic", "kind_of_order_is_decided_in_this_method": false, "net_moment_μB_per_formula_unit": 0.0, "dimensions_of_bonding": 3, "is_polar": false, "nearest_neighbours_Å": {"Se–O": 1.63, "Cu–O": 1.98, "Ba–O": 2.9}, "neighbours": {"Ba": "12 O at 2.90 to 3.22 Å [distorted BaO₁₂ cuboctahedron]", "Cu": "6 O (4 at 1.98 and 2 at 2.34 Å) [CuO₆ octahedron, uneven bonds, angles 86 to 94°]", "Se": "4 O (1 at 1.63, 1 at 1.65 and 2 at 1.66 Å) [SeO₄ tetrahedron, angles 105 to 114°]", "O1 and O2": "1 Se at 1.66 Å, 1 Cu at 1.98 Å (Se–O–Cu 125 to 128°) and 1 Ba at 3.09 to 3.22 Å", "O3": "1 Se at 1.65 Å and 3 Ba (1 at 2.90, 1 at 2.94 and 1 at 2.96 Å)", "O4": "1 Se at 1.63 Å, 1 Cu at 2.34 Å (Se–O–Cu 126°) and 1 Ba at 2.98 Å"}, "shortest_distances_of_other_pairs_Å": {"Ba–Se": 3.49}, "lowest_mixture_of_other_formulas": [{"formula": "BaSeO4", "space_group": "Pnma", "share_of_atoms": 0.5, "formation_energy_eV_per_atom": -1.875, "structure_is_from": "the Materials Project"}, {"formula": "CuSeO4", "space_group": "Pnma", "share_of_atoms": 0.5, "formation_energy_eV_per_atom": -0.693, "structure_is_from": "the Materials Project"}], "energy_above_that_mixture_meV_per_atom": 39}, "structure": {"cell": {"a": 4.929, "b": 5.006, "c": 8.053, "alpha": 87.89, "beta": 72.38, "gamma": 61.92}, "sites": [["Ba", "1a", 0, 0, 0], ["Cu", "1g", 0, 0.5, 0.5], ["Se", "2i", 0.4999, 0.2573, 0.7228], ["O", "2i", 0.1428, 0.75, 0.3378], ["O", "2i", 0.2247, 0.544, 0.6548], ["O", "2i", 0.3653, 0.3299, 0.9395], ["O", "2i", 0.4664, 0.0739, 0.3236]], "relaxed_in": "r²SCAN", "before_relaxation": {"source": "a calculated one from the Alexandria database", "space_group": "R-3", "cell": {"a": 5.085, "c": 23.226}, "sites": [["Ba", "3a", 0, 0, 0], ["Cu", "3b", 0, 0, 0.5], ["Se", "6c", 0, 0, 0.24], ["O", "6c", 0, 0, 0.3126], ["O", "18f", 0.0085, 0.3537, 0.8875]]}}, "notes_on_the_results": {"notes": ["The crystal's relaxation began in space group R-3 with 12 atoms in the primitive cell, and didn't keep that symmetry.", "Through its 12 O, Ba shares edges with 6 Ba and 6 Se, and corners with 6 Cu. Through its 6 O, Cu shares corners with 6 Ba and 6 Se. Through its 4 O, Se shares edges with 3 Ba, and corners with 3 Cu.", "The magnetic order is undecided, since the lowest states are too close to rank with confidence.", "The gap depends on the order: in r²SCAN and on the same k-points, another state, with a net moment of 1.0 μB per formula unit, has a gap that is 0.13 eV narrower.", "The starting structure's symmetry leaves electrons in a partly filled degenerate level, so strains that split it were tried too, and led to this state.", "Without a U, the gap in r²SCAN of a compound with moments on an open d shell can be several times too narrow."]}, "run_times": {"relaxation_and_ground_state": ["The learned potential PET-MAD, first guess at the structure, which DFT may not use (12 atoms): 17 s on 4 vCPUs (AMD EPYC).", "r²SCAN single point, 4 runs (12 atoms, spin-polarised): from 19 s (64 k-points) to 31 s (200 k-points, light settings) on 4 vCPUs (AMD EPYC), summing to 97 s.", "r²SCAN single point, 2 runs (spin-polarised): 10 s (24 atoms, 98 k-points, light settings) and 30 s (12 atoms, 675 k-points) on 16 vCPUs (AMD EPYC).", "r²SCAN relaxation (12 atoms, 256 k-points, spin-polarised, 5 steps): 53 s on 16 vCPUs (AMD EPYC).", "r²SCAN single point (12 atoms, 196 k-points, light settings): 12 s on 4 vCPUs (AMD EPYC).", "r²SCAN single point, 16 runs (spin-polarised): from 8 s (12 atoms, 108 k-points, light settings) to 26 s (24 atoms, 128 k-points) on 16 vCPUs (AMD EPYC), summing to 3.6 min.", "r²SCAN relaxation, 2 runs (spin-polarised): 36 s (12 atoms, 108 k-points, 12 steps) and 59 s (24 atoms, 72 k-points, 13 steps) on 16 vCPUs (AMD EPYC).", "r²SCAN single point with band energies, 3 runs (24 atoms, 128 k-points, spin-polarised): from 26 s (bands at 15 k-points) to 57 s (bands at 137 k-points) on 16 vCPUs (AMD EPYC), summing to 1.9 min.", "Together these used 2.4 vCPU-hours."]}}